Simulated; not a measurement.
{"material": "amorphous Ga₀.₉Nb₀.₁O₁.₆ on GaN", "family": "amorphous insulators on GaN and silicon carbide", "design": {"channel": "GaN", "host": "Ga", "guest": "Nb", "share": 0.1, "nitrogen": 0}, "what": "one periodic stack of amorphous Ga₀.₉Nb₀.₁O₁.₆ and GaN(0001), with two interfaces", "formula": "Ga163Nb5H18N120O86", "method": "Quenched from the melt with the learned potential PET-MAD, and partly relaxed in r²SCAN with the channel's inner planes held. The barriers use this stack's line-up, HSE06 edges for the channel, and dielectric-dependent PBE0 edges for the vibrating glass. The channel is two mirrored halves, whose backs are capped with hydrogen and face each other across a gap.", "check_against_measurements": {"summary": "Barriers for holes were compared with 18 photoemission values from three groups, mostly of simple oxides on GaN. A change of insulator within one group's values was 0.63 eV off, against 1.03 eV for predicting no change, but among the metal oxides alone it was hardly better than predicting no change. Barriers for electrons failed the same check (1.6 eV off, no better than no change), and oxynitrides, the interface's own dipole and the other properties are unchecked.", "properties": {"barrier for holes": {"bar": "missed, with an error in a change of 0.63 eV, where 0.5 was allowed and predicting no change gives 1.03", "least_change_taken_as_resolved": "0.65 eV"}}, "failed": {"barrier for electrons": "an error in a change of 1.63 eV, against a bar of 0.50 and 1.60 for predicting no change"}}, "known_limit": "Against 12 measured cases on GaN and SiC, ten of this method's conduction edges were within about 0.8 eV, as often high as low. MgO's was about 3 eV too low, and that of an oxide of Al and Ti 1.5 eV too high. So a change in the barrier for electrons between insulators was no better than predicting none.", "caveats": ["By our own rule, a cell is partly crystallised if its cations' strongest Bragg peak is over half a perfect crystal's. Glassy ones have 0.15 to 0.4 of it, and some lie between.", "The hybrid's gaps of these glasses can miss those of real films by about 2 eV either way. Silica's is 9.9 eV against a measured 8.9 (Afanas'ev and Stesmans, 2000), and MgO's barriers on GaN are 2.3 eV for holes and 0.1 for electrons, against a measured 1.2 and 2.8 (Supardan and colleagues, 2019)."], "against_photoemission": "This very pair wasn't compared. In the check's Ga₂O₃ on GaN, the insulator's conduction edge over the channel's valence edge is 0.38 eV below one group's measured value, and the barrier for holes is within 0.1 eV of one group's measured value. This design may miss by another amount.", "quench_ps": 14.1, "partly_crystallised": false, "strongest_bragg_peak_of_the_cations": 0.217, "barriers_ev": {"electrons": 1.078, "holes": 0.903}, "r2scan_gap_at_one_k_point_ev": 1.805, "largest_force_left_ev_angstrom": 0.073, "structure_from_learned_potential": {"lattice_angstrom": [[9.567, 5.524, 0.0], [-9.567, 5.524, 0.0], [0.0, 0.0, 48.691]], "sites_fractional": [["Ga", 0.9952, 0.4946, 0.574], ["Ga", 0.1632, 0.8293, 0.5749], ["Ga", 0.0027, 0.9969, 0.5744], ["Ga", 0.1704, 0.3317, 0.5742], ["Ga", 0.3306, 0.6626, 0.5752], ["Ga", 0.3373, 0.1648, 0.5752], ["Ga", 0.5019, 0.5042, 0.5778], ["Ga", 0.6671, 0.8326, 0.5771], ["Ga", 0.5009, 0.9973, 0.5762], ["Ga", 0.6661, 0.3317, 0.576], ["Ga", 0.8327, 0.6661, 0.5762], ["Ga", 0.8343, 0.1655, 0.5739], ["N", 0.1645, 0.6632, 0.5625], ["N", 0.3329, 0.9953, 0.5632], ["N", 0.1695, 0.1645, 0.5621], ["N", 0.336, 0.4999, 0.5626], ["N", 0.4993, 0.8298, 0.5636], ["N", 0.5013, 0.3368, 0.5638], ["N", 0.6666, 0.6672, 0.5634], ["N", 0.8344, 0.9969, 0.5631], ["N", 0.6654, 0.1651, 0.5621], ["N", 0.8302, 0.4989, 0.5627], ["N", 0.9985, 0.8294, 0.5619], ["N", 0.0032, 0.3318, 0.5622], ["Ga", 0.1667, 0.6664, 0.5225], ["Ga", 0.3335, 0.9992, 0.5228], ["Ga", 0.1673, 0.1663, 0.5224], ["Ga", 0.3344, 0.5002, 0.5227], ["Ga", 0.5004, 0.8331, 0.5231], ["Ga", 0.5006, 0.3347, 0.5233], ["Ga", 0.6664, 0.6667, 0.5233], ["Ga", 0.8332, 0.999, 0.5228], ["Ga", 0.666, 0.1666, 0.5225], ["Ga", 0.8325, 0.5001, 0.5227], ["Ga", 0.9995, 0.8324, 0.5223], ["Ga", 0.0006, 0.3331, 0.5222], ["N", 0.0, 0.5, 0.5098], ["N", 0.1667, 0.8333, 0.5098], ["N", 0.0, 0.0, 0.5098], ["N", 0.1667, 0.3333, 0.5098], ["N", 0.3333, 0.6667, 0.5098], ["N", 0.3333, 0.1667, 0.5098], ["N", 0.5, 0.5, 0.5098], ["N", 0.6667, 0.8333, 0.5098], ["N", 0.5, 0.0, 0.5098], ["N", 0.6667, 0.3333, 0.5098], ["N", 0.8333, 0.6667, 0.5098], ["N", 0.8333, 0.1667, 0.5098], ["Ga", 0.0, 0.5, 0.4696], ["Ga", 0.1667, 0.8333, 0.4696], ["Ga", 0.0, 0.0, 0.4696], ["Ga", 0.1667, 0.3333, 0.4696], ["Ga", 0.3333, 0.6667, 0.4696], ["Ga", 0.3333, 0.1667, 0.4696], ["Ga", 0.5, 0.5, 0.4696], ["Ga", 0.6667, 0.8333, 0.4696], ["Ga", 0.5, 0.0, 0.4696], ["Ga", 0.6667, 0.3333, 0.4696], ["Ga", 0.8333, 0.6667, 0.4696], ["Ga", 0.8333, 0.1667, 0.4696], ["N", 0.1667, 0.6667, 0.4564], ["N", 0.3333, 1.0, 0.4564], ["N", 0.1667, 0.1667, 0.4564], ["N", 0.3333, 0.5, 0.4564], ["N", 0.5, 0.8333, 0.4564], ["N", 0.5, 0.3333, 0.4564], ["N", 0.6667, 0.6667, 0.4564], ["N", 0.8333, 1.0, 0.4564], ["N", 0.6667, 0.1667, 0.4564], ["N", 0.8333, 0.5, 0.4564], ["N", 0.0, 0.8333, 0.4564], ["N", 1.0, 0.3333, 0.4564], ["Ga", 0.1667, 0.6667, 0.4162], ["Ga", 0.3333, 1.0, 0.4162], ["Ga", 0.1667, 0.1667, 0.4162], ["Ga", 0.3333, 0.5, 0.4162], ["Ga", 0.5, 0.8333, 0.4162], ["Ga", 0.5, 0.3333, 0.4162], ["Ga", 0.6667, 0.6667, 0.4162], ["Ga", 0.8333, 1.0, 0.4162], ["Ga", 0.6667, 0.1667, 0.4162], ["Ga", 0.8333, 0.5, 0.4162], ["Ga", 0.0, 0.8333, 0.4162], ["Ga", 1.0, 0.3333, 0.4162], ["N", 0.0, 0.5, 0.4031], ["N", 0.1667, 0.8333, 0.4031], ["N", 0.0, 0.0, 0.4031], ["N", 0.1667, 0.3333, 0.4031], ["N", 0.3333, 0.6667, 0.4031], ["N", 0.3333, 0.1667, 0.4031], ["N", 0.5, 0.5, 0.4031], ["N", 0.6667, 0.8333, 0.4031], ["N", 0.5, 0.0, 0.4031], ["N", 0.6667, 0.3333, 0.4031], ["N", 0.8333, 0.6667, 0.4031], ["N", 0.8333, 0.1667, 0.4031], ["Ga", 0.0, 0.5, 0.3629], ["Ga", 0.1667, 0.8333, 0.3629], ["Ga", 0.0, 0.0, 0.3629], ["Ga", 0.1667, 0.3333, 0.3629], ["Ga", 0.3333, 0.6667, 0.3629], ["Ga", 0.3333, 0.1667, 0.3629], ["Ga", 0.5, 0.5, 0.3629], ["Ga", 0.6667, 0.8333, 0.3629], ["Ga", 0.5, 0.0, 0.3629], ["Ga", 0.6667, 0.3333, 0.3629], ["Ga", 0.8333, 0.6667, 0.3629], ["Ga", 0.8333, 0.1667, 0.3629], ["N", 0.1667, 0.6667, 0.3497], ["N", 0.3333, 1.0, 0.3497], ["N", 0.1667, 0.1667, 0.3497], ["N", 0.3333, 0.5, 0.3497], ["N", 0.5, 0.8333, 0.3497], ["N", 0.5, 0.3333, 0.3497], ["N", 0.6667, 0.6667, 0.3497], ["N", 0.8333, 1.0, 0.3497], ["N", 0.6667, 0.1667, 0.3497], ["N", 0.8333, 0.5, 0.3497], ["N", 0.0, 0.8333, 0.3497], ["N", 1.0, 0.3333, 0.3497], ["H", 0.3333, 1.0, 0.3288], ["H", 0.1667, 0.1667, 0.3288], ["H", 0.3333, 0.5, 0.3288], ["H", 0.5, 0.8333, 0.3288], ["H", 0.6667, 0.6667, 0.3288], ["H", 0.6667, 0.1667, 0.3288], ["H", 0.8333, 0.5, 0.3288], ["H", 0.0, 0.8333, 0.3288], ["H", 1.0, 0.3333, 0.3288], ["Ga", 0.9979, 0.5001, 0.0007], ["Ga", 0.1669, 0.8373, 0.999], ["Ga", 0.0, 0.0033, 0.9987], ["Ga", 0.1691, 0.3377, 0.0004], ["Ga", 0.3336, 0.6702, 0.9998], ["Ga", 0.334, 0.1714, 0.998], ["Ga", 0.5022, 0.5037, 0.0016], ["Ga", 0.6711, 0.8375, 0.9979], ["Ga", 0.4991, 0.0027, 0.0006], ["Ga", 0.6669, 0.3332, 0.9999], ["Ga", 0.8336, 0.6665, 0.0013], ["Ga", 0.8334, 0.166, 0.0021], ["N", 0.165, 0.6675, 0.013], ["N", 0.334, 0.0052, 0.0129], ["N", 0.1663, 0.1694, 0.0127], ["N", 0.3352, 0.5052, 0.0137], ["N", 0.5022, 0.8356, 0.0119], ["N", 0.5031, 0.3365, 0.0131], ["N", 0.6688, 0.671, 0.0133], ["N", 0.8333, 0.9993, 0.0137], ["N", 0.6655, 0.1672, 0.0137], ["N", 0.8331, 0.4996, 0.0136], ["N", 0.9994, 0.8357, 0.0123], ["N", 0.0011, 0.3353, 0.0132], ["Ga", 0.1667, 0.6672, 0.053], ["Ga", 0.3334, 0.0011, 0.0529], ["Ga", 0.1669, 0.1667, 0.0527], ["Ga", 0.3336, 0.5009, 0.0535], ["Ga", 0.5009, 0.8335, 0.0527], ["Ga", 0.5002, 0.333, 0.0531], ["Ga", 0.6669, 0.6678, 0.0533], ["Ga", 0.8334, 0.9989, 0.0533], ["Ga", 0.6661, 0.1666, 0.0535], ["Ga", 0.8331, 0.4996, 0.0536], ["Ga", 0.0005, 0.8343, 0.0528], ["Ga", 0.0006, 0.3337, 0.0535], ["N", 0.0, 0.5, 0.0665], ["N", 0.1667, 0.8333, 0.0665], ["N", 0.0, 0.0, 0.0665], ["N", 0.1667, 0.3333, 0.0665], ["N", 0.3333, 0.6667, 0.0665], ["N", 0.3333, 0.1667, 0.0665], ["N", 0.5, 0.5, 0.0665], ["N", 0.6667, 0.8333, 0.0665], ["N", 0.5, 0.0, 0.0665], ["N", 0.6667, 0.3333, 0.0665], ["N", 0.8333, 0.6667, 0.0665], ["N", 0.8333, 0.1667, 0.0665], ["Ga", 0.0, 0.5, 0.1067], ["Ga", 0.1667, 0.8333, 0.1067], ["Ga", 0.0, 0.0, 0.1067], ["Ga", 0.1667, 0.3333, 0.1067], ["Ga", 0.3333, 0.6667, 0.1067], ["Ga", 0.3333, 0.1667, 0.1067], ["Ga", 0.5, 0.5, 0.1067], ["Ga", 0.6667, 0.8333, 0.1067], ["Ga", 0.5, 0.0, 0.1067], ["Ga", 0.6667, 0.3333, 0.1067], ["Ga", 0.8333, 0.6667, 0.1067], ["Ga", 0.8333, 0.1667, 0.1067], ["N", 0.1667, 0.6667, 0.1198], ["N", 0.3333, 1.0, 0.1198], ["N", 0.1667, 0.1667, 0.1198], ["N", 0.3333, 0.5, 0.1198], ["N", 0.5, 0.8333, 0.1198], ["N", 0.5, 0.3333, 0.1198], ["N", 0.6667, 0.6667, 0.1198], ["N", 0.8333, 1.0, 0.1198], ["N", 0.6667, 0.1667, 0.1198], ["N", 0.8333, 0.5, 0.1198], ["N", 0.0, 0.8333, 0.1198], ["N", 1.0, 0.3333, 0.1198], ["Ga", 0.1667, 0.6667, 0.16], ["Ga", 0.3333, 1.0, 0.16], ["Ga", 0.1667, 0.1667, 0.16], ["Ga", 0.3333, 0.5, 0.16], ["Ga", 0.5, 0.8333, 0.16], ["Ga", 0.5, 0.3333, 0.16], ["Ga", 0.6667, 0.6667, 0.16], ["Ga", 0.8333, 1.0, 0.16], ["Ga", 0.6667, 0.1667, 0.16], ["Ga", 0.8333, 0.5, 0.16], ["Ga", 0.0, 0.8333, 0.16], ["Ga", 1.0, 0.3333, 0.16], ["N", 0.0, 0.5, 0.1732], ["N", 0.1667, 0.8333, 0.1732], ["N", 0.0, 0.0, 0.1732], ["N", 0.1667, 0.3333, 0.1732], ["N", 0.3333, 0.6667, 0.1732], ["N", 0.3333, 0.1667, 0.1732], ["N", 0.5, 0.5, 0.1732], ["N", 0.6667, 0.8333, 0.1732], ["N", 0.5, 0.0, 0.1732], ["N", 0.6667, 0.3333, 0.1732], ["N", 0.8333, 0.6667, 0.1732], ["N", 0.8333, 0.1667, 0.1732], ["Ga", 0.0, 0.5, 0.2134], ["Ga", 0.1667, 0.8333, 0.2134], ["Ga", 0.0, 0.0, 0.2134], ["Ga", 0.1667, 0.3333, 0.2134], ["Ga", 0.3333, 0.6667, 0.2134], ["Ga", 0.3333, 0.1667, 0.2134], ["Ga", 0.5, 0.5, 0.2134], ["Ga", 0.6667, 0.8333, 0.2134], ["Ga", 0.5, 0.0, 0.2134], ["Ga", 0.6667, 0.3333, 0.2134], ["Ga", 0.8333, 0.6667, 0.2134], ["Ga", 0.8333, 0.1667, 0.2134], ["N", 0.1667, 0.6667, 0.2265], ["N", 0.3333, 1.0, 0.2265], ["N", 0.1667, 0.1667, 0.2265], ["N", 0.3333, 0.5, 0.2265], ["N", 0.5, 0.8333, 0.2265], ["N", 0.5, 0.3333, 0.2265], ["N", 0.6667, 0.6667, 0.2265], ["N", 0.8333, 1.0, 0.2265], ["N", 0.6667, 0.1667, 0.2265], ["N", 0.8333, 0.5, 0.2265], ["N", 0.0, 0.8333, 0.2265], ["N", 1.0, 0.3333, 0.2265], ["H", 0.3333, 1.0, 0.2475], ["H", 0.1667, 0.1667, 0.2475], ["H", 0.3333, 0.5, 0.2475], ["H", 0.5, 0.8333, 0.2475], ["H", 0.6667, 0.6667, 0.2475], ["H", 0.6667, 0.1667, 0.2475], ["H", 0.8333, 0.5, 0.2475], ["H", 0.0, 0.8333, 0.2475], ["H", 1.0, 0.3333, 0.2475], ["O", 0.171, 0.5739, 0.8119], ["O", 0.6735, 0.1583, 0.6518], ["O", 0.6193, 0.0442, 0.8183], ["O", 0.6912, 0.8305, 0.9599], ["Ga", 0.9888, 0.7961, 0.8516], ["Ga", 0.6469, 0.259, 0.8812], ["Ga", 0.4372, 0.9276, 0.8819], ["O", 0.5154, 0.6144, 0.8643], ["Ga", 0.1128, 0.4529, 0.6771], ["Ga", 0.1921, 0.1658, 0.6264], ["Ga", 0.9564, 0.0288, 0.6792], ["O", 0.0828, 0.7025, 0.864], ["Ga", 0.6907, 0.7037, 0.6347], ["Ga", 0.0445, 0.9721, 0.7388], ["Ga", 0.8241, 0.726, 0.6907], ["O", 0.7683, 0.2127, 0.865], ["O", 0.6095, 0.3936, 0.867], ["Ga", 0.4998, 0.9928, 0.7907], ["O", 0.4977, 0.188, 0.7196], ["O", 0.8898, 0.8366, 0.6576], ["Ga", 0.8158, 0.1763, 0.6803], ["O", 0.8328, 0.6953, 0.6137], ["O", 0.5372, 0.9554, 0.7066], ["Ga", 0.1367, 0.6366, 0.6266], ["Ga", 0.0263, 0.4055, 0.7992], ["Ga", 0.1818, 0.3601, 0.8997], ["Nb", 0.0517, 0.1353, 0.8437], ["O", 0.8508, 0.0471, 0.8487], ["O", 0.5038, 0.5186, 0.9634], ["O", 0.9798, 0.2426, 0.8173], ["Ga", 0.0107, 0.8385, 0.632], ["O", 0.8364, 0.3559, 0.804], ["O", 0.1701, 0.1607, 0.8145], ["Ga", 0.7926, 0.1775, 0.8283], ["O", 0.4991, 0.0051, 0.9613], ["O", 0.7857, 0.441, 0.7435], ["Ga", 0.6661, 0.1551, 0.9469], ["O", 0.484, 0.1032, 0.8888], ["O", 0.2619, 0.4473, 0.6644], ["O", 0.0386, 0.1195, 0.7563], ["Ga", 0.3329, 0.4989, 0.6308], ["Ga", 0.42, 0.7781, 0.7277], ["O", 0.3083, 0.8227, 0.91], ["O", 0.496, 0.7252, 0.811], ["Ga", 0.1328, 0.7427, 0.6902], ["Ga", 0.8274, 0.3206, 0.6304], ["O", 0.1599, 0.519, 0.9092], ["Ga", 0.5, 0.7579, 0.847], ["O", 0.5127, 0.9195, 0.7562], ["O", 0.6937, 0.3243, 0.9619], ["O", 0.6916, 0.5942, 0.9156], ["O", 0.4552, 0.3824, 0.7028], ["O", 0.8022, 0.6249, 0.9633], ["Ga", 0.371, 0.2461, 0.7309], ["O", 0.0377, 0.6484, 0.7616], ["O", 0.2164, 0.0906, 0.7149], ["O", 0.9613, 0.1782, 0.7033], ["O", 0.7357, 0.4326, 0.6781], ["O", 0.1601, 0.8844, 0.6664], ["Ga", 0.8501, 0.4384, 0.7063], ["Ga", 0.7485, 0.3058, 0.7713], ["Ga", 0.965, 0.2218, 0.7412], ["O", 0.8332, 0.1698, 0.6112], ["Nb", 0.8411, 0.5069, 0.9377], ["O", 0.1363, 0.6246, 0.6633], ["O", 0.3499, 0.1594, 0.6133], ["O", 0.2892, 0.6262, 0.613], ["O", 0.1456, 0.2903, 0.8655], ["O", 0.3146, 0.8444, 0.798], ["O", 0.7416, 0.2346, 0.7066], ["O", 0.1288, 0.789, 0.6128], ["O", 0.9355, 0.9086, 0.7073], ["Ga", 0.5617, 0.3076, 0.6882], ["O", 0.9867, 0.637, 0.9175], ["O", 0.0558, 0.979, 0.8581], ["Ga", 0.6642, 0.6644, 0.948], ["O", 0.3509, 0.4001, 0.9118], ["O", 0.842, 0.9578, 0.9044], ["O", 0.0524, 0.3925, 0.7614], ["O", 0.2382, 0.7473, 0.7187], ["O", 0.2111, 0.3277, 0.6115], ["Ga", 0.6917, 0.0158, 0.6314], ["O", 0.4303, 0.1704, 0.6646], ["Ga", 0.25, 0.0645, 0.6795], ["O", 0.5594, 0.1634, 0.7702], ["Ga", 0.1986, 0.1637, 0.7787], ["O", 0.9464, 0.6571, 0.704], ["O", 0.6484, 0.6426, 0.6703], ["O", 0.3123, 0.6828, 0.9612], ["Ga", 0.1333, 0.5749, 0.743], ["O", 0.6662, 0.3185, 0.6141], ["O", 0.3474, 0.3056, 0.7627], ["Ga", 0.1631, 0.5161, 0.9475], ["O", 0.9851, 0.0206, 0.9615], ["O", 0.1363, 0.1239, 0.662], ["O", 0.3133, 0.6364, 0.7563], ["O", 0.7145, 0.6365, 0.7219], ["O", 0.442, 0.6583, 0.7067], ["O", 0.7994, 0.0205, 0.6628], ["Ga", 0.3501, 0.3587, 0.9472], ["O", 0.0619, 0.7829, 0.8172], ["Ga", 0.541, 0.5756, 0.7041], ["Ga", 0.1936, 0.7357, 0.8311], ["Nb", 0.8911, 0.0679, 0.9354], ["O", 0.343, 0.2078, 0.9619], ["O", 0.7566, 0.3725, 0.9113], ["O", 0.1795, 0.8514, 0.9623], ["Nb", 0.6431, 0.5677, 0.8771], ["O", 0.8136, 0.1466, 0.9649], ["O", 0.0354, 0.466, 0.7105], ["O", 0.7234, 0.0943, 0.9176], ["O", 0.9338, 0.8073, 0.7606], ["O", 0.9774, 0.4831, 0.6121], ["Ga", 0.8641, 0.6378, 0.7437], ["O", 0.6718, 0.8475, 0.6159], ["O", 0.5827, 0.8929, 0.8746], ["Nb", 0.5977, 0.0935, 0.7322], ["O", 0.5089, 0.5505, 0.6159], ["O", 0.3443, 0.7855, 0.8546], ["O", 0.0479, 0.0006, 0.6113], ["Ga", 0.5136, 0.1552, 0.6319], ["O", 0.7841, 0.1694, 0.7533], ["O", 0.1898, 0.9966, 0.7659], ["O", 0.9399, 0.3382, 0.6605], ["O", 0.1983, 0.3832, 0.9629], ["O", 0.0303, 0.2298, 0.92], ["O", 0.9905, 0.4915, 0.961], ["Ga", 0.0958, 0.8178, 0.7802], ["Ga", 0.758, 0.0414, 0.8819], ["Ga", 0.3294, 0.8569, 0.9475], ["O", 0.8039, 0.6884, 0.8587], ["Ga", 0.3427, 0.6839, 0.7919], ["Ga", 0.1418, 0.6718, 0.897], ["O", 0.5143, 0.0015, 0.6141]]}, "structure_after_r2scan": {"lattice_angstrom": [[9.567, 5.524, 0.0], [-9.567, 5.524, 0.0], [0.0, 0.0, 48.691]], "sites_fractional": [["Ga", 0.9954, 0.4952, 0.5746], ["Ga", 0.1635, 0.8299, 0.5754], ["Ga", 0.003, 0.9975, 0.5749], ["Ga", 0.1706, 0.3322, 0.5748], ["Ga", 0.331, 0.6634, 0.5757], ["Ga", 0.3374, 0.1656, 0.5758], ["Ga", 0.5021, 0.505, 0.5784], ["Ga", 0.6673, 0.8331, 0.5778], ["Ga", 0.5012, 0.9981, 0.5767], ["Ga", 0.6662, 0.3322, 0.5765], ["Ga", 0.8327, 0.6669, 0.5767], ["Ga", 0.8343, 0.166, 0.5744], ["N", 0.1648, 0.6638, 0.5628], ["N", 0.3331, 0.9961, 0.5634], ["N", 0.1698, 0.1651, 0.5624], ["N", 0.3362, 0.5005, 0.5629], ["N", 0.4998, 0.8306, 0.564], ["N", 0.5015, 0.3374, 0.5641], ["N", 0.6667, 0.6679, 0.5637], ["N", 0.8347, 0.9974, 0.5634], ["N", 0.6657, 0.1658, 0.5623], ["N", 0.8306, 0.4996, 0.5631], ["N", 0.999, 0.8301, 0.5622], ["N", 0.0034, 0.3324, 0.5625], ["Ga", 0.1667, 0.6665, 0.5227], ["Ga", 0.3335, 0.9995, 0.5231], ["Ga", 0.1672, 0.1664, 0.5226], ["Ga", 0.3345, 0.5003, 0.5229], ["Ga", 0.5004, 0.8333, 0.5234], ["Ga", 0.5006, 0.3348, 0.5235], ["Ga", 0.6664, 0.6668, 0.5235], ["Ga", 0.8332, 0.999, 0.523], ["Ga", 0.6661, 0.1667, 0.5227], ["Ga", 0.8324, 0.5002, 0.523], ["Ga", 0.9996, 0.8325, 0.5226], ["Ga", 0.0007, 0.3333, 0.5225], ["N", 0.0, 0.5, 0.5098], ["N", 0.1667, 0.8333, 0.5098], ["N", 0.0, 0.0, 0.5098], ["N", 0.1667, 0.3333, 0.5098], ["N", 0.3333, 0.6667, 0.5098], ["N", 0.3333, 0.1667, 0.5098], ["N", 0.5, 0.5, 0.5098], ["N", 0.6667, 0.8333, 0.5098], ["N", 0.5, 0.0, 0.5098], ["N", 0.6667, 0.3333, 0.5098], ["N", 0.8333, 0.6667, 0.5098], ["N", 0.8333, 0.1667, 0.5098], ["Ga", 0.0, 0.5, 0.4696], ["Ga", 0.1667, 0.8333, 0.4696], ["Ga", 0.0, 0.0, 0.4696], ["Ga", 0.1667, 0.3333, 0.4696], ["Ga", 0.3333, 0.6667, 0.4696], ["Ga", 0.3333, 0.1667, 0.4696], ["Ga", 0.5, 0.5, 0.4696], ["Ga", 0.6667, 0.8333, 0.4696], ["Ga", 0.5, 0.0, 0.4696], ["Ga", 0.6667, 0.3333, 0.4696], ["Ga", 0.8333, 0.6667, 0.4696], ["Ga", 0.8333, 0.1667, 0.4696], ["N", 0.1667, 0.6667, 0.4564], ["N", 0.3333, 1.0, 0.4564], ["N", 0.1667, 0.1667, 0.4564], ["N", 0.3333, 0.5, 0.4564], ["N", 0.5, 0.8333, 0.4564], ["N", 0.5, 0.3333, 0.4564], ["N", 0.6667, 0.6667, 0.4564], ["N", 0.8333, 1.0, 0.4564], ["N", 0.6667, 0.1667, 0.4564], ["N", 0.8333, 0.5, 0.4564], ["N", 0.0, 0.8333, 0.4564], ["N", 1.0, 0.3333, 0.4564], ["Ga", 0.1667, 0.6667, 0.4162], ["Ga", 0.3333, 1.0, 0.4162], ["Ga", 0.1667, 0.1667, 0.4162], ["Ga", 0.3333, 0.5, 0.4162], ["Ga", 0.5, 0.8333, 0.4162], ["Ga", 0.5, 0.3333, 0.4162], ["Ga", 0.6667, 0.6667, 0.4162], ["Ga", 0.8333, 1.0, 0.4162], ["Ga", 0.6667, 0.1667, 0.4162], ["Ga", 0.8333, 0.5, 0.4162], ["Ga", 0.0, 0.8333, 0.4162], ["Ga", 1.0, 0.3333, 0.4162], ["N", 0.0, 0.5, 0.4031], ["N", 0.1667, 0.8333, 0.4031], ["N", 0.0, 0.0, 0.4031], ["N", 0.1667, 0.3333, 0.4031], ["N", 0.3333, 0.6667, 0.4031], ["N", 0.3333, 0.1667, 0.4031], ["N", 0.5, 0.5, 0.4031], ["N", 0.6667, 0.8333, 0.4031], ["N", 0.5, 0.0, 0.4031], ["N", 0.6667, 0.3333, 0.4031], ["N", 0.8333, 0.6667, 0.4031], ["N", 0.8333, 0.1667, 0.4031], ["Ga", 0.0, 0.5, 0.3629], ["Ga", 0.1667, 0.8333, 0.3629], ["Ga", 0.0, 0.0, 0.3629], ["Ga", 0.1667, 0.3333, 0.3629], ["Ga", 0.3333, 0.6667, 0.3629], ["Ga", 0.3333, 0.1667, 0.3629], ["Ga", 0.5, 0.5, 0.3629], ["Ga", 0.6667, 0.8333, 0.3629], ["Ga", 0.5, 0.0, 0.3629], ["Ga", 0.6667, 0.3333, 0.3629], ["Ga", 0.8333, 0.6667, 0.3629], ["Ga", 0.8333, 0.1667, 0.3629], ["N", 0.1667, 0.6667, 0.3497], ["N", 0.3333, 1.0, 0.3497], ["N", 0.1667, 0.1667, 0.3497], ["N", 0.3333, 0.5, 0.3497], ["N", 0.5, 0.8333, 0.3497], ["N", 0.5, 0.3333, 0.3497], ["N", 0.6667, 0.6667, 0.3497], ["N", 0.8333, 1.0, 0.3497], ["N", 0.6667, 0.1667, 0.3497], ["N", 0.8333, 0.5, 0.3497], ["N", 0.0, 0.8333, 0.3497], ["N", 1.0, 0.3333, 0.3497], ["H", 0.3333, 1.0, 0.3288], ["H", 0.1667, 0.1667, 0.3288], ["H", 0.3333, 0.5, 0.3288], ["H", 0.5, 0.8333, 0.3288], ["H", 0.6667, 0.6667, 0.3288], ["H", 0.6667, 0.1667, 0.3288], ["H", 0.8333, 0.5, 0.3288], ["H", 0.0, 0.8333, 0.3288], ["H", 1.0, 0.3333, 0.3288], ["Ga", 0.9967, 0.4993, 0.0006], ["Ga", 0.1659, 0.8361, 0.9992], ["Ga", 0.9992, 0.0026, 0.999], ["Ga", 0.1679, 0.3364, 0.0007], ["Ga", 0.3324, 0.6686, 0.9998], ["Ga", 0.3331, 0.1704, 0.9983], ["Ga", 0.5012, 0.5025, 0.0016], ["Ga", 0.6704, 0.8358, 0.9981], ["Ga", 0.4982, 0.0019, 0.0005], ["Ga", 0.6664, 0.3325, 0.0001], ["Ga", 0.833, 0.6653, 0.0014], ["Ga", 0.8322, 0.1646, 0.0022], ["N", 0.1642, 0.6663, 0.0132], ["N", 0.3333, 0.0043, 0.013], ["N", 0.1655, 0.1686, 0.0129], ["N", 0.3347, 0.5042, 0.0138], ["N", 0.5015, 0.8346, 0.0119], ["N", 0.5025, 0.3357, 0.0132], ["N", 0.6682, 0.6696, 0.0134], ["N", 0.8323, 0.9982, 0.0139], ["N", 0.6647, 0.1662, 0.0138], ["N", 0.8325, 0.4987, 0.0137], ["N", 0.9987, 0.8349, 0.0124], ["N", 0.9998, 0.3342, 0.0132], ["Ga", 0.1664, 0.6669, 0.0531], ["Ga", 0.3333, 0.0011, 0.0529], ["Ga", 0.1666, 0.1666, 0.0528], ["Ga", 0.3335, 0.5009, 0.0535], ["Ga", 0.5008, 0.8335, 0.0526], ["Ga", 0.5001, 0.3331, 0.0531], ["Ga", 0.6669, 0.6676, 0.0533], ["Ga", 0.8331, 0.9988, 0.0533], ["Ga", 0.6659, 0.1665, 0.0536], ["Ga", 0.8331, 0.4995, 0.0536], ["Ga", 0.0003, 0.8342, 0.0528], ["Ga", 0.0004, 0.3337, 0.0534], ["N", 0.0, 0.5, 0.0665], ["N", 0.1667, 0.8333, 0.0665], ["N", 0.0, 0.0, 0.0665], ["N", 0.1667, 0.3333, 0.0665], ["N", 0.3333, 0.6667, 0.0665], ["N", 0.3333, 0.1667, 0.0665], ["N", 0.5, 0.5, 0.0665], ["N", 0.6667, 0.8333, 0.0665], ["N", 0.5, 0.0, 0.0665], ["N", 0.6667, 0.3333, 0.0665], ["N", 0.8333, 0.6667, 0.0665], ["N", 0.8333, 0.1667, 0.0665], ["Ga", 0.0, 0.5, 0.1067], ["Ga", 0.1667, 0.8333, 0.1067], ["Ga", 0.0, 0.0, 0.1067], ["Ga", 0.1667, 0.3333, 0.1067], ["Ga", 0.3333, 0.6667, 0.1067], ["Ga", 0.3333, 0.1667, 0.1067], ["Ga", 0.5, 0.5, 0.1067], ["Ga", 0.6667, 0.8333, 0.1067], ["Ga", 0.5, 0.0, 0.1067], ["Ga", 0.6667, 0.3333, 0.1067], ["Ga", 0.8333, 0.6667, 0.1067], ["Ga", 0.8333, 0.1667, 0.1067], ["N", 0.1667, 0.6667, 0.1198], ["N", 0.3333, 1.0, 0.1198], ["N", 0.1667, 0.1667, 0.1198], ["N", 0.3333, 0.5, 0.1198], ["N", 0.5, 0.8333, 0.1198], ["N", 0.5, 0.3333, 0.1198], ["N", 0.6667, 0.6667, 0.1198], ["N", 0.8333, 1.0, 0.1198], ["N", 0.6667, 0.1667, 0.1198], ["N", 0.8333, 0.5, 0.1198], ["N", 0.0, 0.8333, 0.1198], ["N", 1.0, 0.3333, 0.1198], ["Ga", 0.1667, 0.6667, 0.16], ["Ga", 0.3333, 1.0, 0.16], ["Ga", 0.1667, 0.1667, 0.16], ["Ga", 0.3333, 0.5, 0.16], ["Ga", 0.5, 0.8333, 0.16], ["Ga", 0.5, 0.3333, 0.16], ["Ga", 0.6667, 0.6667, 0.16], ["Ga", 0.8333, 1.0, 0.16], ["Ga", 0.6667, 0.1667, 0.16], ["Ga", 0.8333, 0.5, 0.16], ["Ga", 0.0, 0.8333, 0.16], ["Ga", 1.0, 0.3333, 0.16], ["N", 0.0, 0.5, 0.1732], ["N", 0.1667, 0.8333, 0.1732], ["N", 0.0, 0.0, 0.1732], ["N", 0.1667, 0.3333, 0.1732], ["N", 0.3333, 0.6667, 0.1732], ["N", 0.3333, 0.1667, 0.1732], ["N", 0.5, 0.5, 0.1732], ["N", 0.6667, 0.8333, 0.1732], ["N", 0.5, 0.0, 0.1732], ["N", 0.6667, 0.3333, 0.1732], ["N", 0.8333, 0.6667, 0.1732], ["N", 0.8333, 0.1667, 0.1732], ["Ga", 0.0, 0.5, 0.2134], ["Ga", 0.1667, 0.8333, 0.2134], ["Ga", 0.0, 0.0, 0.2134], ["Ga", 0.1667, 0.3333, 0.2134], ["Ga", 0.3333, 0.6667, 0.2134], ["Ga", 0.3333, 0.1667, 0.2134], ["Ga", 0.5, 0.5, 0.2134], ["Ga", 0.6667, 0.8333, 0.2134], ["Ga", 0.5, 0.0, 0.2134], ["Ga", 0.6667, 0.3333, 0.2134], ["Ga", 0.8333, 0.6667, 0.2134], ["Ga", 0.8333, 0.1667, 0.2134], ["N", 0.1667, 0.6667, 0.2265], ["N", 0.3333, 1.0, 0.2265], ["N", 0.1667, 0.1667, 0.2265], ["N", 0.3333, 0.5, 0.2265], ["N", 0.5, 0.8333, 0.2265], ["N", 0.5, 0.3333, 0.2265], ["N", 0.6667, 0.6667, 0.2265], ["N", 0.8333, 1.0, 0.2265], ["N", 0.6667, 0.1667, 0.2265], ["N", 0.8333, 0.5, 0.2265], ["N", 0.0, 0.8333, 0.2265], ["N", 1.0, 0.3333, 0.2265], ["H", 0.3333, 1.0, 0.2475], ["H", 0.1667, 0.1667, 0.2475], ["H", 0.3333, 0.5, 0.2475], ["H", 0.5, 0.8333, 0.2475], ["H", 0.6667, 0.6667, 0.2475], ["H", 0.6667, 0.1667, 0.2475], ["H", 0.8333, 0.5, 0.2475], ["H", 0.0, 0.8333, 0.2475], ["H", 1.0, 0.3333, 0.2475], ["O", 0.1667, 0.5677, 0.8128], ["O", 0.6737, 0.1594, 0.6525], ["O", 0.612, 0.0385, 0.819], ["O", 0.6909, 0.8265, 0.9602], ["Ga", 0.9852, 0.7917, 0.8517], ["Ga", 0.6428, 0.2519, 0.881], ["Ga", 0.4326, 0.921, 0.8821], ["O", 0.512, 0.6071, 0.8659], ["Ga", 0.1122, 0.4546, 0.6776], ["Ga", 0.1921, 0.167, 0.6271], ["Ga", 0.9571, 0.0316, 0.6802], ["O", 0.0778, 0.6978, 0.8645], ["Ga", 0.6962, 0.7082, 0.6359], ["Ga", 0.0481, 0.9738, 0.7396], ["Ga", 0.8257, 0.7282, 0.6918], ["O", 0.7647, 0.205, 0.8654], ["O", 0.6036, 0.3855, 0.8671], ["Ga", 0.4938, 0.99, 0.7913], ["O", 0.5001, 0.1921, 0.7202], ["O", 0.8887, 0.8361, 0.658], ["Ga", 0.8151, 0.1771, 0.6812], ["O", 0.8348, 0.6978, 0.6141], ["O", 0.5393, 0.9578, 0.7077], ["Ga", 0.1379, 0.6382, 0.6271], ["Ga", 0.0221, 0.3998, 0.7999], ["Ga", 0.1732, 0.3534, 0.9004], ["Nb", 0.0473, 0.13, 0.8437], ["O", 0.8447, 0.0387, 0.8487], ["O", 0.5013, 0.5159, 0.9634], ["O", 0.9751, 0.2338, 0.8169], ["Ga", 0.0132, 0.8408, 0.6329], ["O", 0.834, 0.3525, 0.805], ["O", 0.1726, 0.1607, 0.8155], ["Ga", 0.7879, 0.1657, 0.8288], ["O", 0.4957, 0.0041, 0.9613], ["O", 0.7874, 0.443, 0.7446], ["Ga", 0.6634, 0.1534, 0.9466], ["O", 0.4793, 0.0968, 0.8886], ["O", 0.264, 0.4534, 0.665], ["O", 0.0421, 0.1218, 0.7569], ["Ga", 0.334, 0.5005, 0.6313], ["Ga", 0.4188, 0.7801, 0.7287], ["O", 0.3038, 0.8182, 0.9103], ["O", 0.4893, 0.7162, 0.8121], ["Ga", 0.1323, 0.7441, 0.6908], ["Ga", 0.8283, 0.322, 0.6311], ["O", 0.1554, 0.5142, 0.9095], ["Ga", 0.4942, 0.748, 0.8482], ["O", 0.5079, 0.92, 0.7569], ["O", 0.6922, 0.3224, 0.9623], ["O", 0.6898, 0.5819, 0.9162], ["O", 0.4557, 0.3855, 0.7035], ["O", 0.8, 0.6218, 0.9637], ["Ga", 0.3723, 0.2489, 0.7316], ["O", 0.0388, 0.649, 0.7625], ["O", 0.2185, 0.0927, 0.7155], ["O", 0.9611, 0.1788, 0.7041], ["O", 0.7366, 0.4347, 0.6789], ["O", 0.1591, 0.8862, 0.6669], ["Ga", 0.8501, 0.4399, 0.7073], ["Ga", 0.7482, 0.3067, 0.7723], ["Ga", 0.9651, 0.2211, 0.7421], ["O", 0.8326, 0.1706, 0.6117], ["Nb", 0.8341, 0.5017, 0.9374], ["O", 0.1326, 0.6251, 0.6638], ["O", 0.3503, 0.1617, 0.614], ["O", 0.29, 0.6278, 0.6134], ["O", 0.135, 0.2824, 0.8662], ["O", 0.3083, 0.8397, 0.7984], ["O", 0.7441, 0.2377, 0.7076], ["O", 0.1297, 0.79, 0.6133], ["O", 0.9382, 0.911, 0.7079], ["Ga", 0.5619, 0.3108, 0.6889], ["O", 0.9828, 0.6302, 0.9178], ["O", 0.0499, 0.974, 0.8585], ["Ga", 0.663, 0.66, 0.948], ["O", 0.3432, 0.3942, 0.9121], ["O", 0.8368, 0.9506, 0.9051], ["O", 0.0503, 0.3915, 0.7621], ["O", 0.2378, 0.7498, 0.7193], ["O", 0.2111, 0.3289, 0.6122], ["Ga", 0.6925, 0.017, 0.6322], ["O", 0.431, 0.1725, 0.6651], ["Ga", 0.2507, 0.0668, 0.6801], ["O", 0.5593, 0.1627, 0.7708], ["Ga", 0.2016, 0.1654, 0.7797], ["O", 0.947, 0.659, 0.7049], ["O", 0.6488, 0.6445, 0.6712], ["O", 0.3095, 0.68, 0.9614], ["Ga", 0.132, 0.5743, 0.7437], ["O", 0.6667, 0.3189, 0.6145], ["O", 0.35, 0.3081, 0.7636], ["Ga", 0.159, 0.5132, 0.9478], ["O", 0.9823, 0.0179, 0.962], ["O", 0.1364, 0.1263, 0.6627], ["O", 0.3114, 0.6356, 0.7569], ["O", 0.7155, 0.6392, 0.7231], ["O", 0.4462, 0.6635, 0.7078], ["O", 0.7993, 0.0213, 0.6636], ["Ga", 0.3461, 0.3556, 0.9475], ["O", 0.0585, 0.7797, 0.8176], ["Ga", 0.543, 0.5789, 0.7049], ["Ga", 0.1881, 0.7292, 0.8317], ["Nb", 0.8849, 0.0611, 0.9361], ["O", 0.3397, 0.2053, 0.9622], ["O", 0.7515, 0.3628, 0.9115], ["O", 0.1765, 0.8466, 0.9626], ["Nb", 0.6406, 0.5599, 0.8774], ["O", 0.8074, 0.1407, 0.9652], ["O", 0.0361, 0.4679, 0.7111], ["O", 0.7163, 0.0848, 0.9179], ["O", 0.9389, 0.8105, 0.7612], ["O", 0.9787, 0.4841, 0.6127], ["Ga", 0.8655, 0.6398, 0.7448], ["O", 0.6732, 0.8488, 0.6166], ["O", 0.5777, 0.8855, 0.8751], ["Nb", 0.5988, 0.0962, 0.7331], ["O", 0.5094, 0.5513, 0.6164], ["O", 0.3377, 0.7757, 0.8554], ["O", 0.0494, 0.0016, 0.6119], ["Ga", 0.5146, 0.1565, 0.6327], ["O", 0.7838, 0.1688, 0.7542], ["O", 0.1946, 0.9994, 0.767], ["O", 0.9399, 0.3379, 0.6612], ["O", 0.1961, 0.3816, 0.9633], ["O", 0.0228, 0.2248, 0.9209], ["O", 0.9867, 0.4883, 0.9613], ["Ga", 0.1017, 0.8196, 0.7809], ["Ga", 0.7539, 0.0332, 0.8823], ["Ga", 0.3269, 0.8539, 0.9476], ["O", 0.8013, 0.6811, 0.8594], ["Ga", 0.3383, 0.6787, 0.7928], ["Ga", 0.1381, 0.6669, 0.8971], ["O", 0.5151, 0.0035, 0.6145]]}, "definitions": "The barrier for holes is the channel's valence edge less the insulator's, and that for electrons is the insulator's conduction edge less the channel's. By our own rule, the glass's valence edge passes over one filled level for every 20 anions, which in oxides usually puts it 0.2 to 0.7 eV under the highest, and with nitrogen can put it further. Its conduction edge passes over up to as many empty levels that are spread over fewer than ten atoms.", "run_times": ["r²SCAN and HSE06 on the channel's crystal (4 atoms): 11 s on 16 vCPUs (Intel Xeon).", "melt, quench and vibrations of the glass with PET-MAD, 6 runs (120 atoms): 2,551 to 3,313 s each on 4 vCPUs (AMD EPYC).", "r²SCAN relaxation of the glass in the DFT code, 6 runs (120 atoms): 232 to 789 s each on 16 vCPUs (AMD EPYC, Intel Xeon).", "levels of the glass in the DFT code, once with HSE06 and twice with dielectric-dependent PBE0, 6 runs (120 atoms): 422 to 808 s each on 16 vCPUs (AMD EPYC, Intel Xeon).", "melt and quench of the insulator on the channel with PET-MAD, 10 runs (302 atoms): 739 to 1,854 s each on 16 vCPUs (AMD EPYC, Intel Xeon).", "r²SCAN relaxation of the stack in the DFT code, 10 runs (392 atoms): 300 to 1,055 s each on 16 vCPUs (AMD EPYC, Intel Xeon)."]}